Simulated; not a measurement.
{"formula": "Bi12GeO20", "space_group": "I23", "property": "elastic stiffness", "method": {"name": "r²SCAN, from the stresses under strains of about 1% with the atoms relaxed, at 0 K", "program": "dft", "known_error": "In our tests of r²SCAN on semiconductors and insulators without moments, the bulk modulus was typically 6% from the measured one (167 crystals), and the shear modulus 4%, mostly too high (57)."}, "notes": ["The constants are the independent ones, in Voigt's notation.", "The first three moduli are a polycrystal's, as Hill's means of Reuss's and Voigt's bounds, and they give the sound speeds and the Debye temperature. The hydrostatic bulk modulus is a single crystal's, in the limit of zero pressure. The minimum conductivity is Cahill's estimate of what vibrations alone would carry in the same solid fully disordered, at high temperature, and isn't the crystal's.", "An elastically stable crystal can still have unstable vibrations.", "The values leave out spin–orbit coupling.", "The remaining notes are on the crystal's structure and ground state.", "With spin–orbit coupling a gap in r²SCAN is usually too narrow, so it needn't be nearer the real one than the gap without."], "caution": "The crystal's structure or ground state is in some doubt; see the notes after the results.", "structure": {"cell": {"a": 10.191}, "sites": [["Bi", "24f", 0.0165, 0.1762, 0.6813], ["Ge", "2a", 0, 0, 0], ["O", "8c", 0.1003, 0.1003, 0.1003], ["O", "8c", 0.3049, 0.3049, 0.3049], ["O", "24f", 0.0127, 0.3663, 0.2515]], "relaxed_in": "r²SCAN", "starting_structure": "a measured one from the Crystallography Open Database"}, "values": {"bulk_modulus_GPa": 62.2, "shear_modulus_GPa": 33.1, "young_modulus_GPa": 84.3, "poisson_ratio": 0.27, "elastically_stable": true, "elastic_constants_GPa": {"C11": 128, "C12": 29.4, "C44": 25.2}, "density_g_per_cm3": 9.1, "hydrostatic_bulk_modulus_GPa": 62.2, "bulk_modulus_bounds_GPa": [62.2, 62.2], "shear_modulus_bounds_GPa": [31.4, 34.8], "universal_anisotropy_index": 0.55, "bulk_over_shear_modulus": 1.88, "young_moduli_along_x_y_z_GPa": [117, 117, 117], "linear_compressibilities_along_x_y_z_per_TPa": [5.36, 5.36, 5.36], "longitudinal_sound_speed_km_per_s": 3.42, "transverse_sound_speed_km_per_s": 1.91, "mean_sound_speed_km_per_s": 2.12, "debye_temperature_K": 251, "minimum_lattice_thermal_conductivity_W_per_m_K": 0.63}, "measured": ["Measured: C11 128 GPa (single crystal, 300 K).", "Measured: C11 125 GPa (cubic, single crystal, 298 K).", "Measured: C11 128 GPa (single crystal, constant electric field).", "Measured: C12 30.5 GPa (single crystal, 300 K).", "Measured: C12 30.5 GPa (point group 23, single crystal).", "Measured: C44 25.52 GPa (single crystal).", "Measured: C44 25.5 GPa (single crystal, constant electric field).", "Measured: C44 25.5 GPa (single crystal, 300 K).", "Measured: Poisson's ratio 0.28.", "Measured: Young's modulus 82 GPa.", "Measured: bulk modulus 63.3 GPa.", "Measured: bulk modulus 63 GPa (powder, synchrotron X-ray diffraction under pressure).", "Measured: density 9.2 g/cm³ (cubic, X-ray density).", "Measured: density 9.22 g/cm³.", "Measured: longitudinal speed of sound 3.237 km/s (cubic, single crystal, 295 K, Hill average of single-crystal constants, adiabatic, resonance).", "Measured: longitudinal speed of sound 3.42 km/s (298 K).", "Measured: shear modulus 32 GPa.", "Measured: shear modulus 34.95 GPa (cubic, single crystal, 295 K, Hill average of single-crystal constants, adiabatic, resonance)."], "ground_state": {"method": "r²SCAN", "program": "dft", "energy_above_hull_meV_per_atom": 0, "magnetic_order": "none"}, "notes_on_the_results": {"notes": ["The remaining notes are on the crystal's structure and ground state.", "The ground state's band edges weren't searched for again with spin–orbit coupling, so its gap with that may be too wide.", "Without spin–orbit coupling, a wide gap in r²SCAN of an oxide of Bi is typically within about 10% of the measured edge of absorption."]}, "run_times": {"this_property": ["r²SCAN relaxation in a fixed cell for the elastic constants, 3 runs (33 atoms, 32 k-points): from 21 s (1 step) to 4.1 min (9 steps) on 16 vCPUs, summing to 6.0 min."]}}